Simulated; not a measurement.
{"formula": "WO3", "space_group": "P6_3/mcm", "property": "a calculation that gave no result", "of": {"calculation": "a search for hops in a learned potential", "settings": {"ion": "O", "by": "vacancy"}}, "method": {"name": "a search for hops in a learned potential, for the crystal as relaxed in r²SCAN", "program": "UPET 0.3.1, and the DFT code"}, "notes": ["The remaining notes are on the crystal's structure and ground state.", "The gap in r²SCAN is typically 20 to 30% too narrow, by our tests."], "caution": "The crystal's structure or ground state is in some doubt; see the notes after the results.", "structure": {"cell": {"a": 7.453, "c": 7.498}, "sites": [["W", "6g", 0.464, 0, 0.25], ["O", "6f", 0.5, 0, 0], ["O", "12j", 0.2076, 0.7841, 0.25]], "relaxed_in": "r²SCAN", "starting_structure": "a calculated one from the Materials Project"}, "ground_state": {"method": "r²SCAN", "program": "dft", "energy_above_hull_meV_per_atom": 15, "magnetic_order": "none"}, "notes_on_the_results": {"notes": ["No barrier is given for O by vacancies, since the search in the learned potential failed to reach the saddle of a hop that may decide the barrier, and a second search, in PET-OMat, gave no sound path either. So DFT had no sound path to calculate. The search ran in the learned potential PET-MAD, in a supercell of 72 atoms that repeats every 10.6 Å, with the crystal's lattice held. The vacancy and its saddles were then relaxed again in a cell of 288 atoms (16.7 Å), whose energies are given. The potential has no notion of charge. In PET-MAD the perfect supercell is slightly unstable: relaxed from small random shifts, its atoms end up to 0.16 Å from their sites, and its energy falls by 2.4 meV per atom, or 0.17 eV in all. The hops are those of the distorted supercell, with one of each kind standing for the rest. The vacancy is lowest at O2. It is 0.48 eV higher at O1. Energies are counted from the vacancy's lowest form. The vacancy's lowest hops are one from O2 to O1, of 2.71 Å, with its saddle at 0.74 eV; one from O2 to O1, of 2.67 Å, at 1.09 eV (0.81 in the smaller cell). Of 9 candidate hops, 2 were followed to a saddle. As the potential relaxes them, without DFT, the hops that it followed to a saddle cross the crystal along c at 0.74 eV, which is at best an upper limit. That figure doesn't count as a value. Halfway along, and roughly relaxed by the potential in the smaller cell, 2 hops whose saddles weren't reached lie at 0.51 eV and 0.63 eV. The search broke down there, so that is no result. Every barrier, place, length and energy here, but the perfect crystal's, comes from structures that the learned potential relaxed and DFT didn't. Fixed settings of the search for hops, unless a run says otherwise: BFGS relaxes the defect's forms to 0.015 eV/Å or for 150 steps, whichever comes first. Each hop is first relaxed halfway along, in up to 5 of the roomiest ways past the atoms in between. Only hops that may bear on a barrier, and a few more, get a band, by one of those ways. Another way gets one only if its middle lies below that band's top, so a lower way can be missed. A band starts with 5 to 9 images between its ends, and has springs of 1 eV/Å² and the improved tangent. FIRE moves it to 0.3 eV/Å or for 25 steps, and then, with its top image climbing and looser limits for the others, to 0.04 eV/Å or for 80 steps. A band that passes a resting place is split there. A top image that hasn't settled is then moved on its own, by BFGS. A hop is given up if its ends relax to other places, if over 0.12 eV/Å is left on its top image, or if an atom jumps over 2.2 Å between images. In a larger cell BFGS relaxes each form and saddle to 0.01 eV/Å or for 110 steps, with a saddle kept from moving along its unstable mode, or along its band if none is found. It counts as lost there if its fastest atom's distance to one of its 4 nearest neighbours changes by over 0.3 Å. Any band still running 120 minutes into the search is stopped, and so is any relaxation at 180 minutes. Fixed settings of the denser bands in PET-MAD: up to 12 hops that still have no saddle, and may decide the easiest path or the barrier that was asked for, get such bands from two starts, and keep the lower. Those have 7 to 35 images between their ends, whatever number the run has set, and springs of 5 eV/Å². FIRE moves them whole for up to 250 steps, and only then do their top images climb, by BFGS. They are given up 220 minutes into the search, and in this potential the search's other two limits on time are 180 minutes longer than usual. Within one search, any second potential only recalculates the energies, with no atom moved, and its figures aren't given here.", "The remaining notes are on the crystal's structure and ground state.", "The crystal lies 15 meV per atom above another structure of this formula, a measured one (COD 2106293) in space group P-1."]}, "run_times": {"this_calculation": ["The learned potential PET-MAD, relaxations and nudged elastic bands for a vacancy's hops, then single points of the smaller cell in PET-OMat (71 atoms, at least 2 paths, minima and saddles relaxed again with 287 atoms): 12 min on 16 vCPUs (AMD EPYC).", "The learned potential PET-OMat, relaxations and nudged elastic bands for a vacancy's hops, unfinished (71 atoms): 18 s on 16 vCPUs (Intel Xeon).", "Together these used 3.2 vCPU-hours."]}}